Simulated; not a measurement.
{"formula": "W3Te2Se2S2", "space_group": "P3m1", "property": "lattice thermal conductivity", "of": {"temperature_K": 300}, "method": {"name": "harmonic phonons by finite displacements in r²SCAN+rVV10", "program": "Our DFT code for the forces and phonopy 4.13 for the interpolation, with our own scripts for the force constants and sums", "known_error": "In our tests of r²SCAN, 11 of 136 crystals with a measured structure had an imaginary mode, and in 7 crystals whose lowest mode was at 20i to 73i cm⁻¹, VASP's lay within 9 cm⁻¹ of it."}, "notes": ["The electrons are smeared by 0.15 eV, which weakens any anomaly that comes from the Fermi surface.", "In a metal an imaginary mode can depend on the functional: in our test on a compound without moments, one of about 70i cm⁻¹ in r²SCAN was a real 75 in PBEsol.", "The k-points can move a metal's low modes far: in our tests a denser mesh raised one by half in one metal, and made a large imaginary one real in another.", "The values leave out spin–orbit coupling."], "caution": "The crystal's structure or ground state is in some doubt; see the notes after the results.", "values": {"conductivity_W_per_m_K": null}, "structure": {"cell": {"a": 3.323, "c": 20.614}, "sites": [["W", "1a", 0, 0, 0], ["W", "1a", 0, 0, 0.3559], ["W", "1b", "1/3", "2/3", 0.6634], ["Te", "1b", "1/3", "2/3", 0.0916], ["Te", "1b", "1/3", "2/3", 0.9083], ["Se", "1a", 0, 0, 0.583], ["Se", "1a", 0, 0, 0.7438], ["S", "1b", "1/3", "2/3", 0.2824], ["S", "1b", "1/3", "2/3", 0.4293]], "relaxed_in": "r²SCAN+rVV10", "starting_structure": "a calculated one from the Alexandria database"}, "ground_state": {"method": "r²SCAN+rVV10", "program": "our DFT code", "energy_above_hull_meV_per_atom": 81, "magnetic_order": "none"}, "notes_on_the_results": {"notes": ["No conductivity was calculated, since the Boltzmann equation needs every phonon to be real.", "There are imaginary modes at 1 of the 4 wavevectors that were calculated. The lowest calculated mode is 9i cm⁻¹ at A. It has 56% of its kinetic energy on W, 23% on Te and 11% on Se, and moves the atoms mostly perpendicular to c. So the crystal, as calculated, would probably distort at 0 K, unless zero-point motion prevents it. Heat can make such a structure stable, which harmonic phonons can't show.", "The remaining notes are on the crystal's structure and ground state.", "In r²SCAN+rVV10, a gap as narrow as this crystal's is often half the real one, or less.", "Spin–orbit coupling takes the ground state's density of states at the Fermi level from 0.00 to 0.04 per eV per atom."]}, "run_times": {"this_property": ["Our DFT code, r²SCAN+rVV10 single point, 74 runs: from 27 s (9 atoms, 648 k-points) to 3.3 min (18 atoms, 900 k-points) on 16 vCPUs, summing to 93 min.", "phonopy, phonon spectrum and thermal properties from given force constants (9 atoms): 1 s on 4 vCPUs (Intel Xeon).", "phonopy, phonon density of states from given force constants (9 atoms): 2 s on 4 vCPUs (Intel Xeon).", "Together these used 25 vCPU-hours."]}}